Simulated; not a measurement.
{"formula": "RbScGeBr6", "space_group": "P312", "property": "spin–orbit splittings at the band edges", "method": {"name": "r²SCAN with spin–orbit coupling", "program": "dft", "known_error": "In our tests on 11 semiconductors with no atom heavier than tellurium, r²SCAN's split-off energies were typically 5% under the measured ones (in Carrier and Wei, arXiv:cond-mat/0403409), while its gaps are usually too narrow, and its spin splittings have had only one test against measurement (Sakano et al., arXiv:1205.3005)."}, "notes": ["The bands, and so the gap, were made self-consistent with spin–orbit coupling, with no atom moved.", "Coordinates of k are in the reciprocal axes of the conventional cell.", "The remaining notes are on the crystal's structure and ground state.", "The gap of a halide in r²SCAN+rVV10 is typically 25 to 35% too narrow, by our tests."], "values": {"r²SCAN_gap_without_the_coupling_eV": 2.96, "r²SCAN_gap_with_the_coupling_eV": 2.89, "valence_top_at": "near k = (0.33, 0.33, 0.33)", "conduction_bottom_at": "near k = (0.67, −0.33, 0.08)", "valence_spin_splitting_meV": 92, "conduction_spin_splitting_meV": 7}, "structure": {"cell": {"a": 7.058, "c": 7.312}, "sites": [["Rb", "1a", 0, 0, 0], ["Sc", "1d", "1/3", "2/3", 0.5], ["Ge", "1f", "2/3", "1/3", 0.5], ["Br", "6l", 0.0143, 0.3781, 0.7123]], "relaxed_in": "r²SCAN+rVV10", "starting_structure": "a calculated one from the Alexandria database"}, "ground_state": {"method": "r²SCAN+rVV10", "program": "dft", "energy_above_hull_meV_per_atom": 34, "magnetic_order": "none"}, "notes_on_the_results": {"notes": ["Without the coupling, neither edge is a threefold level that lies clear of the other bands, so no split-off energy is given.", "Spins at the valence edge: the band's two branches lie 92 meV apart, with their spins along [0 0 1]. The edge is a valley away from the k-points at which time reversal makes them meet, so it has no linear coefficient. Of such points the band comes nearest to the edge at L, 92 meV lower, near which its branches part by 2αk, with α of 0.30 eV Å roughly along [0 1 0], 0.17 along [2 1 0], and next to nothing at right angles to both.", "Spins at the conduction edge: the band's two branches lie 7.2 meV apart. The edge is a valley away from the k-points at which time reversal makes them meet, so it has no linear coefficient. Of such points the band comes nearest to the edge at M, 30 meV higher, near which its branches part by 2αk, with α of 0.07 eV Å along [2 1 0], under 0.05 roughly along [0 3 −1], and next to nothing at right angles to both."]}, "run_times": {"this_property": ["r²SCAN single point, 2 runs (9 atoms): 9 s (4×4×4 k-mesh) and 11 s (150 k-points) on 4 vCPUs.", "r²SCAN single point with band energies, 2 runs (9 atoms, 4×4×4 k-mesh): 11 s (bands at 15 k-points) and 22 s (bands at 35 k-points) on 4 vCPUs.", "r²SCAN+SOC single point with band energies (9 atoms, 4×4×4 k-mesh, with a search for the band edges over many further k-points): 22 s on 16 vCPUs (AMD EPYC).", "Together these used 9.4 vCPU-minutes."]}}